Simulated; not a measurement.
{"formula": "NdN", "space_group": "Fm-3m", "property": "relaxed structure and ground state", "method": {"name": "vdW-DF2", "program": "VASP 6.6.1", "in_general": "The crystal is relaxed with density functional theory in VASP, a plane-wave PAW code, using vdW-DF2, a nonlocal van der Waals functional, with spin. DFT starts from a learned potential's guess (PET-MAD or PET-OMat) where that lies near the starting structure, and from the starting structure too where the guess goes far. A few collinear magnetic orders are tried wherever a moment survives, and the relaxation keeps the starting symmetry unless such an order lowers it. All this is at 0 K, for perfectly ordered crystals, without zero-point energy, spin–orbit coupling or a Hubbard U. VASP gives the energies, forces and stresses, and our own optimiser moves the atoms and the cell, with the stress corrected for the finite cutoff.", "caveats": ["Holding 4f in the core can leave false steps in formation energy against La and Lu, which keep it in the valence. We haven't measured them in vdW-DF2. A frozen 4f shell overstates the lanthanides' contraction. In our r²SCAN tests against measured cells, insulators' volumes were typically 2% too large with Pr or Nd and 1 to 2% too small with Dy to Tm, against 0.5% too large with Y, La or Lu.", "Our PAW files hold the 4f electrons of Nd in the core, as those of a trivalent ion, so its 4f moments and levels are left out unless a method treats that shell by name."]}, "notes": ["Nd is calculated as trivalent, with its 4f electrons held in the core, so their moment and levels are left out.", "Holding 4f in the core can leave false steps in formation energy against La and Lu, which keep it in the valence. We haven't measured them in vdW-DF2. A frozen 4f shell overstates the lanthanides' contraction. In our r²SCAN tests against measured cells, insulators' volumes were typically 2% too large with Pr or Nd and 1 to 2% too small with Dy to Tm, against 0.5% too large with Y, La or Lu."], "structure": {"cell": {"a": 5.265}, "sites": [["Nd", "4a", 0, 0, 0], ["N", "4b", 0.5, 0.5, 0.5]], "relaxed_in": "vdW-DF2", "starting_structure": "a measured one from the Crystallography Open Database", "before_relaxation": {"space_group": "Fm-3m", "cell": {"a": 5.132}, "sites": [["Nd", "4a", 0, 0, 0], ["N", "4b", 0.5, 0.5, 0.5]]}}, "values": {"volume_Å3_per_atom": 18.24, "density_g_per_cm3": 7.2, "formation_energy_eV_per_atom": -1.483, "band_gap_eV": 0.08, "least_direct_gap_eV": 0.21, "magnetic_order_without_4f_moments": "none"}, "measured": ["Measured at an unlisted temperature: a = 5.132 Å (Monatshefte für Chemie 111, 945, 1980; COD 1537963). The relaxed volume is 8.0% larger."], "notes_on_the_results": {"notes": ["Relaxed NdN: space group Fm-3m, 2 atoms in the primitive cell, 18.24 Å³ per atom, 7.20 g/cm³", "Neighbours: Nd has 6 N at 2.63 Å and 12 Nd at 3.72 Å [NdN₆ octahedron]. N has 6 Nd at 2.63 Å.", "Formation energy: −1.483 eV per atom, from double hcp Nd (space group P6_3/mmc) and N₂ molecules.", "Magnetism: no moments. No lower state came from starting with parallel spins. Nd's 4f moment is left out, since its 4f electrons are held in the core.", "Band gap (vdW-DF2): 0.08 eV, indirect, from Γ to X. The least direct gap is 0.21 eV, at X."]}, "run_times": {"this_calculation": ["VASP, vdW-DF2 single point, 4 runs (2 atoms): from 8 s (5×5×5 k-mesh, spin-polarised, light settings) to 21 s (12×12×12 k-mesh) on 16 vCPUs, summing to 59 s.", "The learned potential PET-OMat, finite-difference Hessian to precondition DFT's relaxation, 2 runs (2 atoms): 11 to 13 s each on 4 vCPUs (AMD EPYC).", "VASP, vdW-DF2 relaxation, 2 runs (2 atoms, 3 steps): 23 s (7×7×7 k-mesh) and 43 s (14×14×14 k-mesh) on 16 vCPUs (AMD EPYC).", "VASP, vdW-DF2 single point with band energies (2 atoms, 11×11×11 k-mesh, bands at 117 k-points): 22 s on 16 vCPUs (AMD EPYC).", "Together these used 41 vCPU-minutes."]}}